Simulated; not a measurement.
{"formula": "Sc2ZrS", "space_group": "R3m", "property": "plasma frequency and Fermi velocity", "method": {"name": "r²SCAN", "program": "The DFT code and BoltzTraP2 26.3.1", "known_error": "In our tests on 28 metals, its plasma frequencies missed the measured ones by 13% in the median and were mostly too high, most of all in the magnets Fe and FeSn, at 1.7 and 2.6 times the measured."}, "notes": ["BoltzTraP2 interpolated the bands from 256 irreducible k-points. The sums over the Fermi surface are at 300 K, without spin–orbit coupling. The plasma frequency is Drude's, unscreened. All electrons are taken to have one mean free path λ, which isn't calculated. Correlations that make electrons heavier are left out."], "structure": {"cell": {"a": 3.43, "c": 25.079}, "sites": [["Sc", "3a", 0, 0, 0], ["Sc", "3a", 0, 0, 0.2031], ["Zr", "3a", 0, 0, 0.4341], ["S", "3a", 0, 0, 0.6013]], "relaxed_in": "r²SCAN", "starting_structure": "a calculated one from the Alexandria database"}, "values": {"plasma_frequency_eV": 2.96, "rms_fermi_velocity_1e5_m_per_s": 3.04, "resistivity_times_mean_free_path_1e-16_ohm_m2": 17.5, "lowest_plasma_frequency_eV": 2.87, "highest_plasma_frequency_eV": 3.01, "resistivity_times_mean_free_path_along_best_axis_1e-16_ohm_m2": 16.7, "resistivity_times_mean_free_path_along_worst_axis_1e-16_ohm_m2": 19.3}, "ground_state": {"method": "r²SCAN", "program": "dft", "energy_above_hull_meV_per_atom": 82, "magnetic_order": "none"}, "notes_on_the_results": {"notes": ["The plasma frequency is 3.01 eV in the ab plane and 2.87 along c, with a root mean square of 2.96. On their own k-mesh, these sums have 0.78 states per eV and atom at the Fermi level.", "The resistivity times λ is 16.7 × 10⁻¹⁶ Ω m² in the ab plane and 19.3 along c, with a harmonic mean of 17.5."]}, "run_times": {"this_property": ["r²SCAN single point with band energies, 3 runs (4 atoms, 675 k-points): from 13 s (bands at 111 k-points) to 32 s (bands at 320 k-points) on 4 vCPUs (Intel Xeon), summing to 64 s.", "BoltzTraP2, band interpolation and Boltzmann transport, 2 runs (4 atoms, 4 bands): 3 s (111 irreducible k-points) and 4 s (256 irreducible k-points) on 4 vCPUs (AMD EPYC).", "Together these used 4.7 vCPU-minutes."]}}